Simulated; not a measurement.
{"formula": "BaCaAs", "space_group": "I4/mmm", "property": "optical response and colour of a metal", "method": {"name": "r²SCAN+rVV10", "program": "dft", "known_error": "In our tests on 21 metals, its reflectance near 633 nm missed the measured one by 4 percentage points in the median, but by 19 to 28 in copper, TiN and AuAl₂, and in an earlier test by 38 in VN."}, "notes": ["The spectrum is that of independent particles, without local fields or spin–orbit coupling. The free electrons' damping isn't calculated, but taken as 0.1 eV. The transitions between bands are smeared by 0.1 eV, and their lifetimes, which would smooth peaks and dips, are left out.", "A reflectance is a flat surface's at normal incidence, and the colour is that of its mirror reflection in daylight. They and ε are means over polarisations. The film is free-standing and has that mean ε, and the sunlight is AM1.5G. The sphere is far smaller than the wavelength, and a value for a range is a mean over photon energy."], "caution": "Some of these results are doubtful; see the notes after them.", "values": {"unscreened_plasma_energy_of_free_electrons_eV": null, "polarisation_of_plasmon_and_onset": "none, as they are those of the mean ε", "lowest_plasmon_eV": null, "interband_onset_eV": null, "reflectance_percent": {"450 nm": 36, "550 nm": 31, "633 nm": 27, "650 nm": 28}, "permittivity_at_633_nm": {"ε1": 8.3, "ε2": 4.1}, "interband_ε2": {"0.5 eV": 2.2, "0.75 eV": 2.5, "1 eV": 5.2, "1.25 eV": 5.2, "1.5 eV": 3.8, "2 eV": 3.8, "3 eV": 11, "5 eV": 6.3}, "colour_CIELAB": {"L*": 62, "a*": -2, "b*": -7, "C*": 7}, "sunlight_absorbed_by_an_opaque_piece_percent": 70, "daylight_through_a_10_nm_film_percent": 54, "width_of_hyperbolic_range_eV": 0.09, "absorption_of_a_small_sphere_in_water_um2_per_um3": {"400 to 700 nm": 8.0, "700 to 1350 nm": 3.8}, "mean_interband_ε2_from_800_to_2500_nm": 4.0}, "structure": {"cell": {"a": 4.742, "c": 17.099}, "sites": [["Ba", "4e", 0, 0, 0.1775], ["Ca", "4c", 0, 0.5, 0], ["As", "4e", 0, 0, 0.3772]], "relaxed_in": "r²SCAN+rVV10", "starting_structure": "a guess, made by putting other elements into another crystal's structure, and relaxing or resizing it with learned potentials"}, "ground_state": {"method": "r²SCAN+rVV10", "program": "dft", "energy_above_hull_meV_per_atom": 2, "magnetic_order": "none"}, "notes_on_the_results": {"notes": ["In this method it is a semimetal, whose few free carriers depend on how the Fermi level is smeared. Their plasma energy comes out about 1.5 eV (1.8 across c and 0.3 along c), which is too rough to count as a value, and the plasmon gets none either.", "Up to 8 eV, the mean ε₂ of the transitions between bands has local peaks of 5.7 at 1.1 eV and 12 at 3.1 eV. It is already over 1 at 0.3 eV, the lowest energy that is looked at, so no onset is given.", "Between 0.5 and 5 eV, a small sphere of it in water absorbs with its most prominent peak at 0.50 eV, where its cross-section for each volume is 5.8 μm² per μm³ and ε is −1.7 + 5.6i for the polarisation that absorbs most. By 5 eV that cross-section has risen further, to 69. The sphere's plasmon needs ε₁ near −3.5 and a small ε₂.", "From 0.3 eV, the lowest energy that is looked at, to 0.39 eV the crystal is hyperbolic: ε₁ is negative for one polarisation and positive for another, and in both larger in size than ε₂. The loss matters least at 0.30 eV, where ε is −20 + 13i across c and 12 + 0.31i along c. Its upper end is set by the negative ε₁, and just beyond it ε is −7.4 + 7.7i across c."]}, "run_times": {"this_property": ["r²SCAN+rVV10 single point with independent-particle optics (6 atoms, 392 k-points, 72 empty bands, k·p interpolation between the k-points): 12 min on 4 vCPUs (AMD EPYC)."]}}